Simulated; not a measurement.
{"formula": "Mg(HSeO3)2", "space_group": "P2_1/c", "property": "infrared spectrum", "method": {"name": "r²SCAN, from the harmonic vibrations at Γ and the Born charges", "program": "dft", "known_error": "In our tests of r²SCAN on 200 measured infrared and Raman lines of 41 crystals, half of the frequencies were within 1.6% and nine in ten within 7%, soft ones worst, but no intensity was compared with a measurement."}, "notes": ["By symmetry, the optical modes are 15Ag + 15Bg, seen in Raman spectra alone; and 17Au + 16Bu, seen in infrared spectra alone.", "Only a few kinds of bond are examined in naming a mode's motion, so it may also stretch others.", "The lines are at their harmonic, transverse frequencies. Stability away from Γ wasn't calculated. Intensities are areas, averaged over directions and for a mole of the formula as it's written. A relative one has the largest as 100, and is null where symmetry forbids the line. Brackets give the direction of the field that is absorbed. Only the main shares of the kinetic energy are given.", "Harmonic stretches of bonds to H lie several per cent above the real ones.", "The remaining notes are on the crystal's structure and ground state.", "The gap in r²SCAN is typically 20 to 30% too narrow, by our tests."], "structure": {"cell": {"a": 5.575, "b": 5.259, "c": 10.552, "beta": 120.9}, "sites": [["Mg", "2a", 0, 0, 0], ["H", "4e", 0.2968, 0.0394, 0.5273], ["Se", "4e", 0.3226, 0.6824, 0.3348], ["O", "4e", 0.1745, 0.5753, 0.7202], ["O", "4e", 0.2572, 0.7527, 0.9714], ["O", "4e", 0.3141, 0.2165, 0.5677]], "relaxed_in": "r²SCAN", "starting_structure": "a calculated one from the Materials Project"}, "values": {"infrared_active_lines": 33, "strongest_line_cm-1": 2948, "its_intensity_km_per_mol": 4214, "total_intensity_km_per_mol": 10457, "highest_polar_longitudinal_frequency_cm-1": 3045, "lines": [{"frequency_cm-1": 76, "symmetry": "Ag", "relative_intensity": null, "raman_active": true, "kinetic_energy": "O 65%, Se 34%"}, {"frequency_cm-1": 77, "symmetry": "Bg", "relative_intensity": null, "raman_active": true, "kinetic_energy": "Se 54%, O 46%", "motion": "shifts HSeO₃ groups"}, {"frequency_cm-1": 80, "symmetry": "Au (∥ b)", "relative_intensity": 0, "raman_active": false, "kinetic_energy": "Se 58%, O 34%", "motion": "shifts HSeO₃ groups"}, {"frequency_cm-1": 88, "symmetry": "Ag", "relative_intensity": null, "raman_active": true, "kinetic_energy": "Se 65%, O 35%", "motion": "shifts HSeO₃ groups"}, {"frequency_cm-1": 103, "symmetry": "Bu (⊥ b)", "relative_intensity": 0, "raman_active": false, "kinetic_energy": "Se 56%, O 37%", "motion": "shifts HSeO₃ groups"}, {"frequency_cm-1": 109, "symmetry": "Bg", "relative_intensity": null, "raman_active": true, "kinetic_energy": "Se 64%, O 36%", "motion": "shifts HSeO₃ groups"}, {"frequency_cm-1": 120, "symmetry": "Ag", "relative_intensity": null, "raman_active": true, "kinetic_energy": "O 64%, Se 36%", "motion": "turns HSeO₃ groups"}, {"frequency_cm-1": 124, "symmetry": "Au (∥ b)", "relative_intensity": 0, "raman_active": false, "kinetic_energy": "Se 63%, O 35%", "motion": "shifts HSeO₃ groups"}, {"frequency_cm-1": 126, "symmetry": "Bu (⊥ b)", "relative_intensity": 0, "raman_active": false, "kinetic_energy": "O 69%, Mg 17%", "motion": "turns HSeO₃ groups"}, {"frequency_cm-1": 139, "symmetry": "Bg", "relative_intensity": null, "raman_active": true, "kinetic_energy": "Se 60%, O 39%", "motion": "shifts HSeO₃ groups"}, {"frequency_cm-1": 152, "symmetry": "Au (∥ b)", "relative_intensity": 0, "raman_active": false, "kinetic_energy": "O 82%, Se 16%", "motion": "turns HSeO₃ groups"}, {"frequency_cm-1": 160, "symmetry": "Ag", "relative_intensity": null, "raman_active": true, "kinetic_energy": "Se 67%, O 33%", "motion": "shifts HSeO₃ groups"}, {"frequency_cm-1": 163, "symmetry": "Au (∥ b)", "relative_intensity": 0, "raman_active": false, "kinetic_energy": "O 73%", "motion": "turns HSeO₃ groups"}, {"frequency_cm-1": 165, "symmetry": "Bu (⊥ b)", "relative_intensity": 0, "raman_active": false, "kinetic_energy": "O 89%", "motion": "turns HSeO₃ groups"}, {"frequency_cm-1": 169, "symmetry": "Bg", "relative_intensity": null, "raman_active": true, "kinetic_energy": "O 70%, Se 29%", "motion": "turns HSeO₃ groups"}, {"frequency_cm-1": 227, "symmetry": "Bg", "relative_intensity": null, "raman_active": true, "kinetic_energy": "O 89%", "motion": "turns HSeO₃ groups"}, {"frequency_cm-1": 229, "symmetry": "Ag", "relative_intensity": null, "raman_active": true, "kinetic_energy": "O 78%, Se 22%", "motion": "turns HSeO₃ groups"}, {"frequency_cm-1": 256, "symmetry": "Au (∥ b)", "relative_intensity": 1, "raman_active": false, "kinetic_energy": "Mg 72%, O 18%"}, {"frequency_cm-1": 258, "symmetry": "Ag", "relative_intensity": null, "raman_active": true, "kinetic_energy": "O 95%", "motion": "turns HSeO₃ groups"}, {"frequency_cm-1": 265, "symmetry": "Bu (⊥ b)", "relative_intensity": 0, "raman_active": false, "kinetic_energy": "O 62%, Mg 19%, Se 17%", "motion": "turns HSeO₃ groups"}, {"frequency_cm-1": 272, "symmetry": "Bu (⊥ b)", "relative_intensity": 4, "raman_active": false, "kinetic_energy": "Mg 51%, O 40%"}, {"frequency_cm-1": 273, "symmetry": "Bg", "relative_intensity": null, "raman_active": true, "kinetic_energy": "O 93%", "motion": "turns HSeO₃ groups"}, {"frequency_cm-1": 279, "symmetry": "Au (∥ b)", "relative_intensity": 3, "raman_active": false, "kinetic_energy": "O 83%", "motion": "bends HSeO₃ groups"}, {"frequency_cm-1": 298, "symmetry": "Au (∥ b)", "relative_intensity": 0, "raman_active": false, "kinetic_energy": "O 51%, Mg 44%"}, {"frequency_cm-1": 309, "symmetry": "Bu (⊥ b)", "relative_intensity": 10, "raman_active": false, "kinetic_energy": "Mg 58%, O 37%"}, {"frequency_cm-1": 318, "symmetry": "Bu (⊥ b)", "relative_intensity": 6, "raman_active": false, "kinetic_energy": "Mg 53%, O 39%"}, {"frequency_cm-1": 325, "symmetry": "Au (∥ b)", "relative_intensity": 0, "raman_active": false, "kinetic_energy": "Mg 70%, O 20%"}, {"frequency_cm-1": 345, "symmetry": "Ag", "relative_intensity": null, "raman_active": true, "kinetic_energy": "O 90%", "motion": "bends HSeO₃ groups"}, {"frequency_cm-1": 350, "symmetry": "Bg", "relative_intensity": null, "raman_active": true, "kinetic_energy": "O 90%", "motion": "bends HSeO₃ groups"}, {"frequency_cm-1": 378, "symmetry": "Ag", "relative_intensity": null, "raman_active": true, "kinetic_energy": "O 92%", "motion": "bends HSeO₃ groups"}, {"frequency_cm-1": 386, "symmetry": "Bg", "relative_intensity": null, "raman_active": true, "kinetic_energy": "O 84%", "motion": "bends HSeO₃ groups"}, {"frequency_cm-1": 415, "symmetry": "Bu (⊥ b)", "relative_intensity": 4, "raman_active": false, "kinetic_energy": "O 46%, Mg 43%", "motion": "stretches Mg–O"}, {"frequency_cm-1": 418, "symmetry": "Au (∥ b)", "relative_intensity": 0, "raman_active": false, "kinetic_energy": "O 73%, Mg 21%", "motion": "bends HSeO₃ groups"}, {"frequency_cm-1": 431, "symmetry": "Bu (⊥ b)", "relative_intensity": 3, "raman_active": false, "kinetic_energy": "O 83%", "motion": "bends HSeO₃ groups"}, {"frequency_cm-1": 437, "symmetry": "Au (∥ b)", "relative_intensity": 0, "raman_active": false, "kinetic_energy": "O 66%, Mg 28%", "motion": "stretches Mg–O"}, {"frequency_cm-1": 475, "symmetry": "Ag", "relative_intensity": null, "raman_active": true, "kinetic_energy": "O 82%", "motion": "bends HSeO₃ groups"}, {"frequency_cm-1": 481, "symmetry": "Bg", "relative_intensity": null, "raman_active": true, "kinetic_energy": "O 85%", "motion": "bends HSeO₃ groups"}, {"frequency_cm-1": 494, "symmetry": "Au (∥ b)", "relative_intensity": 8, "raman_active": false, "kinetic_energy": "O 66%, Mg 17%", "motion": "bends HSeO₃ groups"}, {"frequency_cm-1": 500, "symmetry": "Bu (⊥ b)", "relative_intensity": 3, "raman_active": false, "kinetic_energy": "O 65%, Mg 18%", "motion": "bends HSeO₃ groups"}, {"frequency_cm-1": 575, "symmetry": "Ag", "relative_intensity": null, "raman_active": true, "kinetic_energy": "O 80%, Se 17%", "motion": "stretches Se–O"}, {"frequency_cm-1": 585, "symmetry": "Bg", "relative_intensity": null, "raman_active": true, "kinetic_energy": "O 79%, Se 17%", "motion": "stretches Se–O"}, {"frequency_cm-1": 587, "symmetry": "Bu (⊥ b)", "relative_intensity": 11, "raman_active": false, "kinetic_energy": "O 79%, Se 17%", "motion": "stretches Se–O"}, {"frequency_cm-1": 597, "symmetry": "Au (∥ b)", "relative_intensity": 0, "raman_active": false, "kinetic_energy": "O 77%, Se 18%", "motion": "stretches Se–O"}, {"frequency_cm-1": 745, "symmetry": "Ag", "relative_intensity": null, "raman_active": true, "kinetic_energy": "O 76%, Se 17%", "motion": "stretches Se–O"}, {"frequency_cm-1": 754, "symmetry": "Bu (⊥ b)", "relative_intensity": 18, "raman_active": false, "kinetic_energy": "O 76%, Se 17%", "motion": "stretches Se–O antisymmetrically"}, {"frequency_cm-1": 772, "symmetry": "Au (∥ b)", "relative_intensity": 0, "raman_active": false, "kinetic_energy": "O 60%, H 26%", "motion": "stretches Se–O"}, {"frequency_cm-1": 774, "symmetry": "Bg", "relative_intensity": null, "raman_active": true, "kinetic_energy": "O 74%", "motion": "stretches Se–O"}, {"frequency_cm-1": 857, "symmetry": "Bg", "relative_intensity": null, "raman_active": true, "kinetic_energy": "H 81%, O 18%", "motion": "bends HSeO₃ groups"}, {"frequency_cm-1": 857, "symmetry": "Ag", "relative_intensity": null, "raman_active": true, "kinetic_energy": "H 88%", "motion": "bends HSeO₃ groups"}, {"frequency_cm-1": 868, "symmetry": "Bu (⊥ b)", "relative_intensity": 9, "raman_active": false, "kinetic_energy": "H 87%", "motion": "bends HSeO₃ groups"}, {"frequency_cm-1": 870, "symmetry": "Au (∥ b)", "relative_intensity": 8, "raman_active": false, "kinetic_energy": "O 86%", "motion": "stretches Se–O"}, {"frequency_cm-1": 871, "symmetry": "Ag", "relative_intensity": null, "raman_active": true, "kinetic_energy": "O 88%", "motion": "stretches Se–O"}, {"frequency_cm-1": 889, "symmetry": "Bu (⊥ b)", "relative_intensity": 9, "raman_active": false, "kinetic_energy": "O 86%", "motion": "stretches Se–O"}, {"frequency_cm-1": 894, "symmetry": "Au (∥ b)", "relative_intensity": 1, "raman_active": false, "kinetic_energy": "H 68%, O 28%", "motion": "bends HSeO₃ groups"}, {"frequency_cm-1": 922, "symmetry": "Bg", "relative_intensity": null, "raman_active": true, "kinetic_energy": "O 84%", "motion": "stretches Se–O"}, {"frequency_cm-1": 1247, "symmetry": "Au (∥ b)", "relative_intensity": 0, "raman_active": false, "kinetic_energy": "H 94%", "motion": "bends HSeO₃ groups"}, {"frequency_cm-1": 1247, "symmetry": "Bu (⊥ b)", "relative_intensity": 3, "raman_active": false, "kinetic_energy": "H 94%", "motion": "bends HSeO₃ groups"}, {"frequency_cm-1": 1291, "symmetry": "Bg", "relative_intensity": null, "raman_active": true, "kinetic_energy": "H 94%", "motion": "bends HSeO₃ groups"}, {"frequency_cm-1": 1294, "symmetry": "Ag", "relative_intensity": null, "raman_active": true, "kinetic_energy": "H 94%", "motion": "bends HSeO₃ groups"}, {"frequency_cm-1": 2864, "symmetry": "Ag", "relative_intensity": null, "raman_active": true, "kinetic_energy": "H 93%", "motion": "stretches O–H"}, {"frequency_cm-1": 2866, "symmetry": "Bg", "relative_intensity": null, "raman_active": true, "kinetic_energy": "H 93%", "motion": "stretches O–H"}, {"frequency_cm-1": 2913, "symmetry": "Bu (⊥ b)", "relative_intensity": 44, "raman_active": false, "kinetic_energy": "H 93%", "motion": "stretches O–H"}, {"frequency_cm-1": 2948, "symmetry": "Au (∥ b)", "relative_intensity": 100, "raman_active": false, "kinetic_energy": "H 93%", "motion": "stretches O–H"}]}, "ground_state": {"method": "r²SCAN", "program": "dft", "energy_above_hull_meV_per_atom": 0, "magnetic_order": "none"}, "notes_on_the_results": {"notes": ["The Born charges, as means over directions and each element's atoms, are 2.41 for Mg, 0.73 for H, 2.65 for Se and −1.53 for O. A line's dipole needn't follow from the mean Born charges, since their principal values run from 0.14 to 1.72 for H, from 1.80 to 3.26 for Se and from −2.61 to −0.85 for O."]}, "run_times": {"this_property": ["r²SCAN DFPT Γ-point phonons, permittivity and Born charges with their ground state (22 atoms, 36 k-points, further k-points of its own for the field's response): 59 s on 16 vCPUs (Intel Xeon)."]}}